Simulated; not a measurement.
{"material": "Two layers of MoSi₂N₄, antiparallel", "series": ["One layer on MoSi₂N₄, antiparallel, on a common lattice: the upper layer changes", "MoSi₂N₄ on one layer, antiparallel, on a common lattice: the lower layer changes", "Bilayers of one compound, of MoSi₂N₄'s type, with a centre of inversion: the compound changes"], "method": "Plane-wave PAW DFT in VASP, with static nuclei and a dipole correction, for a free-standing stack. It's relaxed in r²SCAN+rVV10 at 550 eV and 15×15 k-points, and again in each of rev-vdW-DF2, optB86b-vdW and LDA, on that method's own lattice. The lattice is the lone layer's. HSE06-D3(BJ) gives single points on the r²SCAN+rVV10 structures, at 450 eV and 6×6 k-points. Levels are generalised Kohn–Sham ones, on the mesh and the lines of symmetry, or for HSE06 on its mesh and at the main method's edges and valleys. Spin–orbit coupling is left out unless it's named, and starts with spin were tried in r²SCAN+rVV10. Each layer's type of structure is assumed, and it may never have been made in that form. The whole upper layer is shifted along the cell's long diagonal, and at each shift only its mean place in the plane is held. Each stacking keeps its symmetry, which in the hollows is threefold. Barriers and stresses are read from a Fourier series through those energies and slopes. Real bilayers switch by moving their walls, so the barrier gives no coercive field. The FFT grids are set by hand, so that compared runs share them, and VASP warns wherever one is under its accurate size.", "definitions": "In the eclipsed stacking the facing anions lie over each other, and the hollow ones are a third and two thirds of the cell's long diagonal from it. A stacking's letters are its planes' sites from the bottom, with capitals for the anions and a space between layers. Two layers are parallel if the sites run the same way from the first plane of each to its second. The binding energy is against the layers alone on the same lattice, per area of one interface, and a spacing is between the facing planes of atoms.", "known_errors": ["Against measurements, r²SCAN+rVV10's mean absolute error, as a share of their mean, is 16% for the steps of BN's and four dichalcogenides' parallel stacks of 2 to 6 layers (chiefly Wang et al., arXiv:2108.07659, and Cao et al., arXiv:2407.20303; 14 values, mostly too low; 18% in changes between like cases, with 13 of 16 the right way; mark met); 2.8% for a BN bilayer's steps up to 1.7 GPa (arXiv:2609.30491; 5 values, mostly too high; 13% in changes between like cases, with 10 of 10 the right way; mark met); 6% for the splittings at K between the layers of WSe₂ (2 values; 36% in changes between like cases, with 1 of 1 the right way; mark met); 7% for bilayers' shear modes (10 values, mostly too low; 29% in changes between like cases, with 4 of 4 the right way; mark met); 6% for their breathing modes (7 values, mostly too low; 48% in changes between like cases, with 5 of 5 the right way; mark met); 51% for a shear wall's width in WS₂ (Weston et al., arXiv:1911.12664, who don't define it; 1 value, too high; mark missed); 0.3% for hexagonal layers' lattice constants, against their bulk crystals' (11 values, mostly too high; 2.2% in changes between like cases, with 53 of 53 the right way; mark met); 1.6% for the distances between layers' middles, against their bulk crystals' (13 values, mostly too high; 3.4% in changes between like cases, with 67 of 67 the right way; mark met). The marks are our own, and were set beforehand.", "Barriers and binding energies weren't checked against measurements. In an early sample of these bilayers, the bridge's energy differs from the RPA's by 6% (40 cases, and 30% at worst) in r²SCAN+rVV10, and by 77% (40 cases, mostly above, and 124% at worst) in HSE06-D3(BJ). Neither the RPA nor HSE06-D3(BJ) has its own spacings, on which that energy depends steeply.", "The LDA has no long-range dispersion. Its binding energies in an early sample of bilayers differ from r²SCAN+rVV10's by 34% (144 cases, mostly below, and 50% at worst).", "In an early sample, Quantum ESPRESSO differs from VASP by 7% (47 cases, mostly below, and at worst −9.9 against +1.9 mV) in the step, and 11% (56 cases, mostly below, and 18% at worst) in the bridge's energy. Each such percentage is the sum of the differences' sizes over the sum of the values'. A later case can differ by more than the sample's worst.", "A Janus layer's own step differs between the codes through Quantum ESPRESSO's potentials, which were made for PBE. In one MoSSe layer its step is 11% under VASP's with PseudoDojo's and 5% over with SG15's, while harder potentials move VASP's by under 2%.", "Band edges and gaps weren't checked against measurements. These methods' gaps, HSE06's included, are usually under a free layer's quasiparticle gap."], "layers_from_the_bottom": [{"layer": "MoSi₂N₄", "structure": "of MoSi₂N₄'s type", "r²SCAN+rVV10": {"own_lattice_constant_A": 2.891, "strain_percent": 0.0, "size_of_its_own_step_V": 0.0}}], "symmetry": "The pair has a centre of inversion at every shift, so no stacking has a dipole, and it isn't a sliding ferroelectric.", "lattice_constant_A": {"r²SCAN+rVV10": 2.891, "rev-vdW-DF2": 2.903, "optB86b-vdW": 2.903, "LDA": 2.878}, "binding_energy_in_the_lower_hollow_meV_per_A2": {"r²SCAN+rVV10": 29.12, "LDA": 11.87}, "stackings": {"first hollow": {"sites": "AbBcBbA BaAcAaB", "spacing_A": {"r²SCAN+rVV10": 2.902, "rev-vdW-DF2": 2.895, "optB86b-vdW": 2.888, "LDA": 2.854}, "upward_force_left_on_the_upper_layer_eV_per_A_per_cell": {"HSE06-D3(BJ)": -0.086}, "shear_mode_of_rigid_layers_per_cm": {"r²SCAN+rVV10": 24.6, "rev-vdW-DF2": 24.0, "optB86b-vdW": 24.1, "LDA": 25.0}, "breathing_mode_of_rigid_layers_per_cm": {"r²SCAN+rVV10": 35.6, "rev-vdW-DF2": 34.2, "optB86b-vdW": 34.5, "LDA": 31.6}, "gap_eV": {"r²SCAN+rVV10": 1.859, "rev-vdW-DF2": 1.697, "rev-vdW-DF2 with spin–orbit coupling": 1.694, "optB86b-vdW": 1.699, "LDA": 1.689, "HSE06": 2.335}, "valence_and_conduction_edges_against_the_vacuum_above_eV": {"r²SCAN+rVV10": [-5.418, -3.56], "rev-vdW-DF2": [-5.528, -3.831], "rev-vdW-DF2 with spin–orbit coupling": [-5.529, -3.836], "optB86b-vdW": [-5.489, -3.79], "LDA": [-5.502, -3.813], "HSE06": [-5.827, -3.492]}, "their_places": {"r²SCAN+rVV10": ["Γ, with 50% and 50% on the layers from the bottom", "K, with 50% and 50% on the layers from the bottom"], "rev-vdW-DF2 with spin–orbit coupling": ["Γ, with 50% and 50% on the layers from the bottom", "K, with 50% and 50% on the layers from the bottom"], "HSE06": ["Γ, with 50% and 50% on the layers from the bottom", "K, with 50% and 50% on the layers from the bottom"]}}, "second hollow": {"sites": "AbBcBbA CbBaBbC", "energy_over_the_first_hollow_meV_per_cell": {"r²SCAN+rVV10": 39.42, "rev-vdW-DF2": 37.97, "optB86b-vdW": 37.79, "LDA": 38.86, "HSE06-D3(BJ)": 56.76}, "spacing_A": {"r²SCAN+rVV10": 3.11, "rev-vdW-DF2": 3.119, "optB86b-vdW": 3.109, "LDA": 3.176}, "upward_force_left_on_the_upper_layer_eV_per_A_per_cell": {"HSE06-D3(BJ)": -0.06}, "shear_mode_of_rigid_layers_per_cm": {"r²SCAN+rVV10": 10.0, "rev-vdW-DF2": 9.1, "optB86b-vdW": 9.4, "LDA": 6.8}, "breathing_mode_of_rigid_layers_per_cm": {"r²SCAN+rVV10": 31.8, "rev-vdW-DF2": 30.3, "optB86b-vdW": 30.8, "LDA": 23.7}, "gap_eV": {"r²SCAN+rVV10": 1.873, "rev-vdW-DF2": 1.713, "rev-vdW-DF2 with spin–orbit coupling": 1.709, "optB86b-vdW": 1.715, "LDA": 1.71, "HSE06": 2.349}, "valence_and_conduction_edges_against_the_vacuum_above_eV": {"r²SCAN+rVV10": [-5.432, -3.559], "rev-vdW-DF2": [-5.544, -3.831], "rev-vdW-DF2 with spin–orbit coupling": [-5.544, -3.835], "optB86b-vdW": [-5.505, -3.79], "LDA": [-5.523, -3.813], "HSE06": [-5.84, -3.491]}, "their_places": {"r²SCAN+rVV10": ["Γ, with 50% and 50% on the layers from the bottom", "K, with 50% and 50% on the layers from the bottom"], "rev-vdW-DF2 with spin–orbit coupling": ["Γ, with 50% and 50% on the layers from the bottom", "K, with 50% and 50% on the layers from the bottom"], "HSE06": ["Γ, with 50% and 50% on the layers from the bottom", "K, with 50% and 50% on the layers from the bottom"]}}, "bridge": {"sites": "midway between the hollows", "energy_over_the_first_hollow_meV_per_cell": {"r²SCAN+rVV10": 32.98, "LDA": 31.46, "HSE06-D3(BJ)": 47.09}, "spacing_A": {"r²SCAN+rVV10": 3.085, "LDA": 3.113}, "upward_force_left_on_the_upper_layer_eV_per_A_per_cell": {"HSE06-D3(BJ)": -0.07}}, "eclipsed": {"sites": "AbBcBbA AcCbCcA", "energy_over_the_first_hollow_meV_per_cell": {"r²SCAN+rVV10": 80.2, "rev-vdW-DF2": 73.01, "optB86b-vdW": 74.29, "LDA": 60.4, "HSE06-D3(BJ)": 111.73}, "spacing_A": {"r²SCAN+rVV10": 3.46, "rev-vdW-DF2": 3.456, "optB86b-vdW": 3.441, "LDA": 3.592}, "upward_force_left_on_the_upper_layer_eV_per_A_per_cell": {"HSE06-D3(BJ)": -0.057}}}, "sliding_between_the_hollows": {"methods_agree_on_the_lower_hollow": "yes", "barrier_from_the_lower_hollow_meV_per_cell": {"r²SCAN+rVV10": 40.17, "LDA": 39.06}, "barrier_from_the_lower_hollow_meV_per_A2": {"r²SCAN+rVV10": 5.551, "LDA": 5.443}, "barrier_from_the_higher_hollow_meV_per_cell": {"r²SCAN+rVV10": 0.75, "LDA": 0.2}, "largest_shear_stress_out_of_the_lower_hollow_MPa": {"r²SCAN+rVV10": 1166.0, "rev-vdW-DF2": 1091.0, "optB86b-vdW": 1096.0, "LDA": 1139.0}}, "r²SCAN+rVV10_along_the_long_diagonal": {"shift_from_the_eclipsed_stacking_A": [0.0, 0.835, 1.669, 2.086, 2.504, 2.921, 3.338, 4.173], "energy_meV_per_cell": [80.2, 51.88, 0.0, 13.95, 32.98, 40.03, 39.42, 59.7], "spacing_A": [3.46, 3.219, 2.902, 2.976, 3.085, 3.119, 3.11, 3.274]}, "r²SCAN+rVV10_structure_in_the_first_hollow": {"cell_A": [[2.5036, -1.4454, 0.0], [2.5036, 1.4454, 0.0], [0.0, 0.0, 32.0]], "fractional_positions": {"N": "0.0000 0.0000 0.2375; 0.3333 0.3333 0.3072; 0.3333 0.3333 0.3851; 0.0000 0.0000 0.4547; 0.3333 0.3333 0.5453; 0.0000 0.0000 0.6149; 0.0000 0.0000 0.6928; 0.3333 0.3333 0.7625", "Si": "0.3333 0.3333 0.2530; 0.3333 0.3333 0.4393; 0.0000 0.0000 0.5607; 0.0000 0.0000 0.7470", "Mo": "0.6667 0.6667 0.3462; 0.6667 0.6667 0.6538"}}, "run_times": ["r²SCAN+rVV10 relaxation in VASP, 6 runs (7 to 14 atoms): 124 to 893 s each on 16 vCPUs (AMD EPYC, Intel Xeon).", "r²SCAN+rVV10 relaxation in VASP, 6 runs (14 atoms): 694 to 1,251 s each on 32 vCPUs (AMD EPYC, Intel Xeon).", "r²SCAN+rVV10 single point and bands in VASP, 2 runs (14 atoms): 322 to 405 s each on 32 vCPUs (AMD EPYC).", "r²SCAN+rVV10 single points in VASP, 2 runs (14 atoms): 1,132 to 1,823 s each on 16 vCPUs (AMD EPYC).", "rev-vdW-DF2 relaxation in VASP, 2 runs (7 atoms): 90 to 238 s each on 8 vCPUs (AMD EPYC).", "rev-vdW-DF2 relaxation in VASP, 8 runs (14 atoms): 369 to 768 s each on 16 vCPUs (AMD EPYC, Intel Xeon).", "rev-vdW-DF2 single point and bands in VASP, 2 runs (14 atoms): 172 to 177 s each on 32 vCPUs (AMD EPYC, Intel Xeon).", "rev-vdW-DF2 single point and bands with spin–orbit coupling in VASP, 2 runs (14 atoms): 687 to 950 s each on 32 vCPUs (AMD EPYC).", "rev-vdW-DF2 single points in VASP, 2 runs (14 atoms): 648 to 794 s each on 16 vCPUs (AMD EPYC).", "optB86b-vdW relaxation in VASP, 2 runs (7 atoms): 76 to 247 s each on 8 vCPUs (AMD EPYC).", "optB86b-vdW relaxation in VASP, 8 runs (14 atoms): 325 to 944 s each on 16 vCPUs (AMD EPYC, Intel Xeon).", "optB86b-vdW single point and bands in VASP, 2 runs (14 atoms): 118 to 200 s each on 32 vCPUs (AMD EPYC, Intel Xeon).", "optB86b-vdW single points in VASP, 2 runs (14 atoms): 716 to 725 s each on 16 vCPUs (AMD EPYC).", "LDA relaxation in VASP, 2 runs (7 atoms): 56 to 139 s each on 8 vCPUs (AMD EPYC).", "LDA relaxation in VASP, 8 runs (14 atoms): 312 to 792 s each on 16 vCPUs (AMD EPYC, Intel Xeon).", "LDA single point and bands in VASP, 2 runs (14 atoms): 81 to 120 s each on 32 vCPUs (AMD EPYC, Intel Xeon).", "LDA single points in VASP, 2 runs (14 atoms): 577 to 591 s each on 16 vCPUs (AMD EPYC).", "HSE06-D3(BJ) single point in VASP, 4 runs (14 atoms): 649 to 1,331 s each on 32 vCPUs (AMD EPYC, Intel Xeon).", "r²SCAN+rVV10 single points with spin in VASP, 2 runs (14 atoms): 761 to 1,401 s each on 16 vCPUs (AMD EPYC, Intel Xeon).", "r²SCAN+rVV10 single points of the layers, together and alone, in VASP, 2 runs (14 atoms): 370 to 406 s each on 16 vCPUs (AMD EPYC)."]}